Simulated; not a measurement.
{"material": "amorphous Ga₉Se₉₁", "family": "selector and phase-change alloys", "design": {"base": "Se", "second": "Ga", "second_percent": 9, "third": null, "third_percent": 0, "fourth": null, "fourth_percent": 0}, "nominal_atomic_percent": {"Ga": 9.0, "Se": 91.0}, "method": "One cell of this glass, which learned potentials quenched from the melt and DFT then relaxed. One cell's values scatter about the glass's. The melts were cooled under a load, which was chosen to bring six trial glasses near their measured densities. So fast a quench leaves more disorder than a real glass has, and the composition may really crystallise or unmix. VASP then calculated the cells in r²SCAN+rVV10 at one k-point, without spin. A cell counts as relaxed if no force is over 0.15 eV/Å. A learned potential proposes how the ions follow a strain or a field, and directions in which it slides are pinned. That can leave one cell's modulus a fifth too high. The moduli are Voigt's averages, an upper bound. Neighbours are counted within 0.4 Å of the sum of their covalent radii but not across four-membered rings, and their means are over the atoms. The mean bond length averages each kind of bond's median. The formation energy is from the elements' crystals and molecules, whose runs had their own cutoff and k-meshes, with no correction. The electrons' responses are plain r²SCAN's. The spectrum is of independent electrons on a finer mesh, with the empty bands raised by HSE06's shift. Tauc's line is fitted where α is 100,000 to 400,000 per cm. The index is at 1550 nm, from that spectrum alone. The index leaves out the defects' absorption, below the Tauc gap or under 0.25 eV in r²SCAN. A nearly gapless cell's index can be a fifth from the others'.", "check_against_measurements": {"summary": "Against measurements on chalcogenide films and glasses, this method's mean error, and its root-mean-square error in a change, were: density 3% low and 4% (32 cases, and 1 with no value); Young's modulus 14% low and 20% (32 cases); index 7% high and 11% (18 cases); dielectric constant κ 4% high and 24% (8 cases, and 2 with no value); Tauc gap 22% low and 29% (27 cases). Over amorphous materials of all sorts, they were 1% high and 2% for 50 bond lengths, and 1% high and 13% for 53 coordination numbers. Between like materials the Tauc gap did no better than predicting no change. There were too few cases to judge dielectric constant κ. No formation energy or thermal conductivity was compared.", "properties": {"density": {"bar": "met", "least_change_taken_as_resolved": "10%"}, "Young's modulus": {"bar": "missed, with an error in a change of 20%, against a bar of 13% and 44% for predicting no change", "least_change_taken_as_resolved": "22%"}, "refractive index": {"bar": "missed, with an error in a change of 11%, against a bar of 3.5% and 22% for predicting no change", "least_change_taken_as_resolved": "13%"}, "mean bond length": {"bar": "missed, with an error in a change of 2.7% among films, against a bar of 2% and 22% for predicting no change", "least_change_taken_as_resolved": "4%"}, "mean coordination number": {"bar": "missed, with an error in a change of 13% (15% among films), against a bar of 10% and 69% for predicting no change", "least_change_taken_as_resolved": "17%"}}, "failed": {"Tauc gap, between like materials": "an error in a change of 29%, against a bar of 9% and 24% for predicting no change"}}, "atoms_in_the_cell": {"Ga": 8, "Se": 89}, "density_g_per_cm3": 4.375, "youngs_modulus_gpa": 15.327, "mean_coordination": 2.227, "mean_bond_length_angstrom": 2.371, "formation_energy_ev_per_atom": -0.043, "bulk_modulus_gpa": 11.761, "shear_modulus_gpa": 5.974, "failures": [], "structure_from_the_learned_potential": {"cubic_cell_side_angstrom": 14.283, "positions_angstrom": {"Ga": [[12.608, 3.664, 10.514], [9.853, 1.336, 10.251], [4.505, 5.066, 8.333], [6.945, 2.232, 8.281], [1.569, 2.682, 8.884], [3.057, 3.407, 5.423], [0.975, 5.817, 6.902], [6.677, 3.729, 5.245]], "Se": [[12.818, 12.788, 0.199], [9.633, 10.118, 6.899], [6.735, 1.757, 12.628], [2.813, 1.836, 10.855], [0.996, 0.757, 11.864], [14.14, 8.69, 8.592], [10.757, 8.168, 10.014], [5.434, 12.28, 4.598], [6.861, 10.455, 12.04], [3.959, 9.313, 5.21], [8.449, 14.259, 4.087], [9.787, 10.294, 10.484], [10.931, 1.504, 5.995], [6.691, 6.731, 12.066], [3.945, 1.878, 0.209], [1.079, 10.485, 0.046], [11.289, 1.809, 14.042], [13.729, 4.279, 1.886], [11.286, 13.876, 11.003], [4.426, 5.429, 1.002], [3.299, 12.935, 4.891], [6.921, 8.64, 13.448], [2.176, 10.753, 5.415], [10.652, 9.7, 0.443], [6.384, 1.555, 6.078], [8.475, 5.287, 2.636], [13.708, 12.826, 5.781], [6.453, 12.245, 6.799], [9.131, 7.897, 6.315], [11.479, 13.249, 8.722], [10.913, 11.722, 13.575], [0.293, 14.13, 4.009], [12.929, 11.448, 8.786], [9.222, 2.207, 1.027], [11.988, 11.652, 4.721], [8.77, 4.05, 8.083], [11.51, 6.629, 3.989], [0.812, 12.391, 9.133], [6.577, 3.852, 2.864], [3.983, 13.373, 9.239], [3.508, 7.239, 14.137], [5.461, 3.4, 9.729], [4.33, 10.474, 1.715], [7.907, 0.374, 9.403], [9.468, 12.916, 2.397], [0.078, 2.104, 4.707], [1.219, 11.623, 11.298], [13.113, 9.958, 3.544], [10.324, 3.391, 11.295], [0.291, 8.549, 1.151], [7.936, 3.464, 13.938], [12.54, 2.928, 3.374], [6.265, 13.555, 1.021], [3.834, 3.965, 13.472], [13.58, 1.899, 9.266], [4.748, 11.434, 8.124], [4.031, 1.933, 3.742], [10.4, 7.053, 12.026], [12.208, 0.426, 1.446], [2.303, 11.642, 1.648], [4.651, 11.427, 12.409], [2.401, 1.658, 6.916], [4.781, 5.091, 5.932], [0.075, 2.318, 13.389], [3.834, 8.563, 2.98], [1.559, 8.167, 7.11], [1.41, 4.992, 4.725], [7.557, 11.751, 1.688], [11.902, 8.166, 13.452], [13.179, 8.042, 4.901], [9.661, 13.772, 6.015], [2.384, 9.599, 10.978], [2.1, 5.046, 8.936], [7.617, 14.079, 13.366], [12.209, 6.104, 1.843], [12.554, 5.802, 9.389], [7.843, 7.549, 2.713], [5.359, 13.265, 11.153], [7.228, 7.998, 4.926], [1.184, 6.888, 14.022], [2.422, 1.976, 1.98], [4.629, 7.059, 11.021], [10.839, 2.538, 8.05], [8.215, 10.433, 8.747], [12.931, 5.317, 7.125], [0.645, 8.046, 10.713], [8.813, 4.689, 5.821], [5.229, 7.303, 8.78], [14.196, 4.313, 12.209]]}}, "structure_relaxed_by_dft": {"cubic_cell_side_angstrom": 14.226, "positions_angstrom": {"Ga": [[12.912, 3.713, 10.412], [10.098, 1.417, 9.972], [4.639, 5.241, 8.156], [7.032, 2.274, 8.168], [1.794, 2.869, 8.687], [3.138, 3.601, 5.16], [1.0, 5.913, 6.729], [6.709, 3.68, 5.033]], "Se": [[12.786, 12.621, 14.014], [9.585, 9.903, 7.141], [7.144, 2.041, 12.443], [3.126, 2.195, 10.663], [1.431, 0.915, 11.737], [13.107, 8.011, 8.932], [10.349, 6.933, 10.981], [5.638, 11.347, 5.365], [7.051, 10.721, 12.008], [3.409, 8.678, 5.701], [8.264, 0.006, 4.218], [10.18, 9.275, 10.705], [11.214, 0.853, 6.108], [6.578, 7.025, 11.977], [4.243, 2.349, 0.02], [2.163, 11.028, 0.015], [11.52, 1.777, 13.852], [13.722, 3.956, 1.805], [11.57, 13.882, 10.696], [4.248, 6.01, 0.861], [3.687, 12.456, 5.302], [6.639, 8.896, 13.391], [2.032, 10.509, 5.66], [9.929, 10.274, 0.441], [6.297, 1.564, 6.026], [8.357, 5.459, 2.543], [13.714, 12.631, 5.579], [6.331, 11.448, 7.708], [9.337, 7.747, 6.232], [10.726, 12.423, 9.085], [10.762, 11.827, 13.12], [0.55, 13.963, 3.956], [12.658, 11.167, 8.295], [9.561, 2.383, 1.003], [11.889, 11.629, 4.454], [8.941, 3.949, 7.729], [11.946, 6.772, 3.544], [0.354, 12.255, 9.037], [6.457, 3.982, 2.668], [3.69, 13.369, 9.204], [3.317, 7.73, 13.837], [5.63, 3.62, 9.596], [4.622, 9.729, 2.457], [7.996, 0.5, 9.448], [9.192, 12.661, 2.623], [0.119, 1.923, 4.715], [0.613, 11.376, 11.202], [13.029, 10.353, 2.82], [10.664, 3.408, 11.22], [0.24, 9.718, 0.136], [8.267, 3.677, 13.91], [12.494, 2.714, 3.382], [6.231, 14.034, 1.014], [3.846, 4.406, 13.288], [13.823, 1.994, 9.095], [4.276, 11.185, 8.761], [4.045, 1.997, 3.544], [9.848, 6.74, 13.288], [12.305, 0.223, 1.237], [3.004, 11.415, 2.169], [4.7, 11.403, 12.236], [2.519, 1.849, 6.69], [4.919, 5.185, 5.772], [0.177, 2.347, 13.156], [3.412, 7.96, 3.41], [0.567, 8.299, 7.379], [1.542, 5.289, 4.51], [7.11, 12.02, 1.728], [11.205, 8.32, 0.131], [13.698, 8.299, 3.757], [9.418, 13.584, 6.138], [1.693, 9.301, 10.874], [2.194, 5.263, 8.739], [7.733, 0.052, 13.343], [12.158, 5.672, 1.47], [12.195, 5.61, 8.74], [7.71, 7.718, 2.855], [4.448, 13.556, 11.578], [7.261, 7.919, 5.137], [0.973, 7.415, 14.039], [2.592, 2.011, 1.684], [4.562, 7.314, 10.802], [10.953, 2.465, 7.823], [8.417, 9.681, 9.205], [12.978, 5.086, 6.619], [0.023, 7.74, 11.23], [8.944, 4.549, 5.429], [5.277, 7.51, 8.578], [0.218, 4.445, 12.126]]}}, "run_times": ["melt and quench on a learned NEP in LAMMPS, and an anneal on PET-MAD-S 1.6, 6 runs (97 to 104 atoms): 726 to 1,216 s each on 4 vCPUs (AMD EPYC, Intel Xeon).", "r²SCAN+rVV10 relaxation in VASP, 6 runs (97 to 104 atoms): 976 to 2,460 s each on 16 vCPUs (AMD EPYC, Intel Xeon).", "a step, with no result, 3 runs: 87 to 125 s each on 16 vCPUs (AMD EPYC, Intel Xeon).", "r²SCAN+rVV10 elastic constants in VASP, 5 runs (97 to 104 atoms): 728 to 1,785 s each on 16 vCPUs (AMD EPYC, Intel Xeon).", "HSE06 levels in VASP, 3 runs (98 to 104 atoms): 254 to 1,384 s each on 16 vCPUs (AMD EPYC).", "r²SCAN optical spectrum in VASP, 3 runs (98 to 104 atoms): 769 to 916 s each on 16 vCPUs (AMD EPYC)."]}